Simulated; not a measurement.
{"formula": "Cs3MgH5", "space_group": "I4/mcm", "property": "Bader charges", "method": {"name": "r²SCAN, with Bader's analysis of the density", "program": "our DFT code", "known_error": "In our tests on over 100 crystals, our DFT code's and VASP's mean charges of an element differed by 0.01 e in the median, and by about 0.3 e at most, in perchlorates, where our DFT code's match a calculation with all the electrons."}, "notes": ["A Bader charge is not an oxidation state: in a salt it's usually smaller, and in an alloy it also counts how the atoms share the space.", "Our own script averages the atoms' charges, and gives any maximum of the density on a bond between two like atoms of a non-metal or metalloid to those atoms.", "The remaining notes are on the crystal's structure and ground state.", "The gap in r²SCAN is typically 20 to 30% too narrow, by our tests."], "structure": {"cell": {"a": 8.327, "c": 12.77}, "sites": [["Cs", "4a", 0, 0, 0.25], ["Cs", "8h", 0.1792, 0.6792, 0], ["Mg", "4b", 0, 0.5, 0.25], ["H", "4c", 0, 0, 0], ["H", "16l", 0.1256, 0.6256, 0.3373]], "relaxed_in": "r²SCAN", "starting_structure": "a measured one, of the deuterated compound, from the Crystallography Open Database"}, "values": {"mean_charges_e": {"Cs": 0.78, "Mg": 1.6, "H": -0.79}, "mean_basin_volumes_Å3": {"Cs": 40.0, "Mg": 7.2, "H": 18.8}}, "ground_state": {"method": "r²SCAN", "program": "our DFT code", "energy_above_hull_meV_per_atom": 0, "magnetic_order": "none"}, "run_times": {"this_property": ["Our DFT code, r²SCAN single point with Bader charges (18 atoms, 5×5×5 k-mesh): 17 s on 4 vCPUs (AMD EPYC)."]}}